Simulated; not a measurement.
{"film": "hydrogenated amorphous silicon, with 10% H", "guest": "Ga", "method": "Plane-wave PAW DFT in our DFT code, at Γ, in fixed periodic cells with one added atom of the guest. Many starts were proposed by a learned potential, and r²SCAN found every structure here, with a cutoff of 330 eV, coarse grids and a held total spin. Energies are single points at those structures, with a free spin and the program's search for lower electronic states, in r²SCAN, r²SCAN+rVV10 and PBEsol at 570 eV, and in HSE06 and DD-PBE0 at 510 eV. (The cutoffs are smooth, and the program's warnings quote their upper ends, 10% higher.) Another method may prefer another site, spin or path than r²SCAN's. DD-PBE0 is PBE0 with 1/ε∞ of exact exchange, here 0.09. A full shell with a wide gap was tested for a magnetic state only in r²SCAN. There is no spin–orbit coupling, and no thermal or zero-point term. A cell's highest filled and lowest empty Kohn–Sham levels are given where they lie at the guest, shifted for its images, which can put them outside the gap.", "cells": "The film is modelled by 6 periodic cells, with no surface, which were chosen from 20 for a low energy, a wide gap and few dangling bonds. First learned NEP potentials quenched them from the melt at a median rate of about 20 K/ps and a chosen density, with springs against gas molecules, and the learned PET-MAD-S 1.6 annealed those. r²SCAN, in an earlier build of our DFT code, then aged each by keeping whichever of over 100 local disturbances lowered it, and r²SCAN+rVV10 relaxed it to zero stress. This record uses 3 of them.", "check_against_measurements": "We found no measured energy of solution or charge level to check these against. Ten ions' bonds in silica, two silicate glasses and As₂Se₃ were a mean of 3.7% from those in X-ray absorption, and mostly too long, which missed our mark of 3%. The measured ions have compensating charges nearby, which these lack, and six are in a glass of another composition.", "known_errors": "Cells scatter by a median 0.14 eV, and in 10 trials another seed's first search moved the stablest energy by a mean of 0.15 eV (each about 6% of a typical one), and at worst by 0.65 eV. In cells four times as large, 9 energies at charge +1 moved by a mean of 0.02 eV (about 1%), 16 at +2 by 0.10 eV (2%), and 10 at higher charges by 0.25 eV (5%), and at worst by 0.53 eV. About a tenth of charged sites have a potential that is centred away from the guest, and can be further off. VASP's r²SCAN, at the same structures, differed from 21 energies of solution by a mean of 0.04 eV (1.5%). A search twice as hard found a site over 0.1 eV lower for 16 of 81 charges, and ended that much higher for 3. Real films have rarer and deeper sites, and other defects, than a few small cells do, and their density may differ.", "film_alone": {"atoms_in_a_cell": {"H": 12, "Si": 108}, "density_g_per_cm3": 2.16, "r²SCAN_permittivity_at_Γ_as_a_median_of_three_cells": {"static": 11.52, "optical": 11.04}, "gap_at_Γ_eV": {"r²SCAN": 1.27, "r²SCAN+rVV10": 1.26, "PBEsol": 1.04, "HSE06": 1.65, "DD-PBE0": 1.51}}, "definitions": "An energy of solution is that of moving one atom from its own crystal (orthorhombic (α) Ga, relaxed in each semilocal method on a dense mesh), or from the vacuum, to the lowest site found in a cell. Any electrons go to or from the middle of that method's gap. A real contact sets another Fermi level, and each eV higher adds the charge × 1 eV, so a negative energy needn't mean that the metal dissolves. A charge is the whole cell's, and needn't be the guest's oxidation state. Its images are corrected by Kumagai and Oba's scheme. Charges from 0 to +3 were tried. A learned potential relaxed over 100 starts in a cell, in its voids and its bonds, and at each charge r²SCAN relaxed the lowest few and some others. The guest replaces no atom, so a slow reaction with the film could end lower. A charge has values only if r²SCAN leaves no loose electron, hole or spin in the film in at least half of the cells, though the film's own bonds may take up or give a pair of electrons. A level under 0 or over the gap lies in a band. Two of the film's atoms count as bonded up to 0.33 Å over their covalent radii's sum, unless both are Si, Ge, B or P and they share two or more N, O or C neighbours. A bond is listed as broken or made only if their distance also changes by over 0.5 Å, and a metal's contacts with metals, Si or Ge aren't listed.", "stablest_charge_at_mid-gap": {"r²SCAN": "+1", "r²SCAN+rVV10": "+1", "PBEsol": "+1", "HSE06": "+1", "DD-PBE0": "+1"}, "its_mean_energy_of_solution_eV": {"from_its_crystal": {"r²SCAN": 0.05, "r²SCAN+rVV10": -0.05, "PBEsol": -0.05}, "from_the_free_atom": {"r²SCAN": -2.79, "r²SCAN+rVV10": -3.08, "PBEsol": -3.12, "HSE06": -2.55, "DD-PBE0": -2.55}}, "references'_moments_μB": {"the_free_atom": 1.0}, "methods_agree_on": {"the_sign_from_its_crystal": false, "the_sign_from_the_free_atom": true}, "by_charge": {"+1": {"mean_from_its_crystal_eV": {"r²SCAN": 0.05, "r²SCAN+rVV10": -0.05, "PBEsol": -0.05}, "mean_from_the_free_atom_eV": {"r²SCAN": -2.79, "r²SCAN+rVV10": -3.08, "PBEsol": -3.12, "HSE06": -2.55, "DD-PBE0": -2.55}, "r²SCAN_lowest_sites": {"cell 1": {"from_its_crystal_eV": -0.05, "the_same_in_VASP_6.6.1_eV": -0.07, "charge_correction_in_that_eV": 0.1, "film's_bonds_changed": {"broken": {"Si–Si": 2}, "made": {"Si–Si": 1}}, "neighbours_Å": "Si 2.34, Si 2.38, Si 2.38", "cell's_moment_μB": 0, "atoms_within_3.6_Å_of_the_guest_xyz": "Si 0.06 -2.34 -0.04; Si 0.04 1.34 -1.96; Si -0.58 0.47 2.27; Si -0.01 3.22 -0.62; Si 1.69 0.13 2.84; Si -2.38 -0.99 2.37; Si -2.35 1.01 -2.52"}, "cell 2": {"from_its_crystal_eV": 0.49, "charge_correction_in_that_eV": 0.06, "film's_bonds_changed": {"broken": {"Si–Si": 1}, "made": {"Si–Si": 1}}, "neighbours_Å": "Si 2.50, Si 2.65, Si 2.79", "cell's_moment_μB": 0, "atoms_within_3.6_Å_of_the_guest_xyz": "Si 1.82 0.67 1.57; Si 0.30 -2.58 -0.52; Si -0.80 -2.18 1.55; Si -2.37 -0.32 1.80; Si -1.06 2.77 -1.18; Si 2.91 1.68 -0.24; Si 2.68 -2.15 -0.56; Si -2.21 1.13 -2.47; Si 0.54 2.50 2.45; Si -1.80 1.93 2.37; Si 1.29 3.12 -1.20"}, "cell 3": {"from_its_crystal_eV": -0.3, "charge_correction_in_that_eV": 0.11, "film's_bonds_changed": {"broken": {"Si–Si": 2}, "made": {"Si–Si": 1}}, "neighbours_Å": "Si 2.48, Si 2.49, Si 2.69", "cell's_moment_μB": 0, "atoms_within_3.6_Å_of_the_guest_xyz": "Si 2.02 -0.87 -1.14; Si -1.70 0.88 -1.60; Si 0.32 0.38 2.64; H -0.56 1.30 -2.49; Si 0.81 2.54 1.51; H -2.16 -1.33 1.78; Si -2.03 -0.25 2.81"}}}}, "charges_with_no_value": {"0": "In r²SCAN much of the spin lies in the film, away from the guest, in most or all of the cells.", "+2": "In r²SCAN a hole lies in the film, or in a new bond between its anions, in most or all of the cells.", "+3": "In r²SCAN a hole lies in the film, or in a new bond between its anions, in most or all of the cells."}, "notes_on_the_results": {"doubts": ["The search found the cell lower at mid-gap at charge 0, which has no value."]}, "run_times": ["relaxations with a learned potential, and not DFT, 24 runs (121 atoms): 3 to 23 s each on one shared H100.", "relaxations at each charge, in r²SCAN at the searches' cutoff, in our DFT code, 3 runs (121 atoms): 969 to 3,005 s each on 8 vCPUs (AMD EPYC, Intel Xeon).", "single points in r²SCAN, then r²SCAN+rVV10, then PBEsol, with the search for lower states, in our DFT code, 6 runs (120 to 121 atoms): 88 to 462 s each on 8 vCPUs (AMD EPYC, Intel Xeon).", "single points in HSE06, then DD-PBE0, with the search for lower states, in our DFT code, 3 runs (120 atoms): 24 to 35 s each on one H200.", "single points in HSE06, then DD-PBE0, with the search for lower states, in our DFT code (121 atoms): 33 s on one H100.", "relaxations of the film with the guest taken out, in r²SCAN at the searches' cutoff, in our DFT code, 3 runs (120 atoms): 456 to 1,375 s each on 4 vCPUs (AMD EPYC, Intel Xeon).", "single points in r²SCAN, with the search for lower states, in our DFT code, 3 runs (120 atoms): 76 to 91 s each on 8 vCPUs (AMD EPYC 9755, Intel Xeon).", "single points in HSE06, then DD-PBE0, with the search for lower states, in our DFT code, 2 runs (121 atoms): 1,002 to 1,249 s each on 16 vCPUs (Intel Xeon).", "the free atom in r²SCAN, in our DFT code (1 atoms): 166 s on 8 vCPUs (AMD EPYC).", "the free atom in r²SCAN+rVV10, in our DFT code (1 atoms): 173 s on 8 vCPUs (AMD EPYC).", "the free atom in PBEsol, in our DFT code (1 atoms): 154 s on 8 vCPUs (AMD EPYC).", "the free atom in HSE06, in our DFT code (1 atoms): 164 s on 8 vCPUs (AMD EPYC).", "the free atom in DD-PBE0, in our DFT code (1 atoms): 422 s on 8 vCPUs (AMD EPYC).", "the guest's own crystal, relaxed in r²SCAN, in our DFT code (4 atoms): 36 s on 8 vCPUs (AMD EPYC).", "the guest's own crystal, relaxed in r²SCAN+rVV10, in our DFT code (4 atoms): 31 s on 8 vCPUs (AMD EPYC).", "the guest's own crystal, relaxed in PBEsol, in our DFT code (4 atoms): 22 s on 8 vCPUs (AMD EPYC)."]}